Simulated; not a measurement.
{"formula": "LaNiAl11", "space_group": "C2/m", "property": "plasma frequency and Fermi velocity", "method": {"name": "r²SCAN", "program": "The DFT code and BoltzTraP2 26.3.1", "known_error": "In our tests on 28 metals, its plasma frequencies missed the measured ones by 13% in the median and were mostly too high, most of all in the magnets Fe and FeSn, at 1.7 and 2.6 times the measured."}, "notes": ["BoltzTraP2 interpolated the bands from 5863 irreducible k-points. The sums over the Fermi surface are at 300 K, without spin–orbit coupling. The plasma frequency is Drude's, unscreened. All electrons are taken to have one mean free path λ, which isn't calculated. Correlations that make electrons heavier are left out."], "structure": {"cell": {"a": 5.138, "b": 12.629, "c": 7.2, "beta": 109.41}, "sites": [["La", "2a", 0, 0, 0], ["Ni", "2d", 0, 0.5, 0.5], ["Al", "2c", 0, 0, 0.5], ["Al", "4e", 0.25, 0.25, 0], ["Al", "8j", 0.1093, 0.3908, 0.2367], ["Al", "8j", 0.1834, 0.1749, 0.3601]], "relaxed_in": "r²SCAN", "starting_structure": "a calculated one from the Alexandria database"}, "values": {"plasma_frequency_eV": 5.82, "rms_fermi_velocity_1e5_m_per_s": 7.12, "resistivity_times_mean_free_path_1e-16_ohm_m2": 11.2, "lowest_plasma_frequency_eV": 4.87, "highest_plasma_frequency_eV": 6.68, "resistivity_times_mean_free_path_along_best_axis_1e-16_ohm_m2": 8.89, "resistivity_times_mean_free_path_along_worst_axis_1e-16_ohm_m2": 14.6}, "ground_state": {"method": "r²SCAN", "program": "dft", "energy_above_hull_meV_per_atom": 48, "magnetic_order": "none"}, "notes_on_the_results": {"notes": ["The plasma frequency is 6.68 eV at 4° from [101], 5.75 at 16° from [10−1] and 4.87 along b, with a root mean square of 5.82. On their own k-mesh, these sums have 0.43 states per eV and atom at the Fermi level.", "The resistivity times λ is 8.89 × 10⁻¹⁶ Ω m² at 7° from [101], 11.5 at 13° from [10−1] and 14.6 along b, with a harmonic mean of 11.2."]}, "run_times": {"this_property": ["r²SCAN single point with band energies, 13 runs (13 atoms, 240 k-points): from 8 s (bands at 114 k-points) to 29 s (bands at 1,466 k-points) on 16 vCPUs (AMD EPYC), summing to 4.1 min.", "BoltzTraP2, band interpolation and Boltzmann transport, 4 runs (13 atoms, 8 bands): from 6 s (114 irreducible k-points) to 25 s (2,051 irreducible k-points) on 4 vCPUs (AMD EPYC), summing to 50 s.", "BoltzTraP2, band interpolation and Boltzmann transport (13 atoms, 8 bands, 5,863 irreducible k-points): 96 s on 32 vCPUs (Intel Xeon).", "Together these used 2.0 vCPU-hours."]}}